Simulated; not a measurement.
{"formula": "Zn2SnSe4", "space_group": "I-4", "property": "lattice thermal conductivity", "of": {"temperature_K": 600}, "method": {"name": "the phonons' Boltzmann equation with three-phonon, four-phonon and isotope scattering, and wave-like tunnelling between branches, on forces from r²SCAN+rVV10", "program": "The DFT code, phono3py 4.13 and FourPhonon 1.3, with our own scripts for the force constants", "known_error": "In our test of r²SCAN near 300 K on 44 crystals that are bonded in three dimensions, it lay typically 13% above single crystals' measured values and 50% above polycrystals', and one in ten was off by a factor of 2."}, "notes": ["The crystal is taken as perfectly ordered, and any mixing of its elements on one kind of site, as in a solid solution, would usually lower the conductivity, and greatly if their masses differ widely.", "The conductivity is a mean over directions, for the perfect lattice as it is at 0 K, whether or not that survives to this temperature.", "The force constants were fitted to the forces in 206 randomly displaced supercells, with Born charges found by perturbation theory with r²SCAN.", "The strongest bonds set the cubic forces' share, which says little of a loosely held atom.", "The carriers' medians are weighted by the heat that each mode carries, and that of the free path needn't be the product of the other two. These medians follow whichever modes still carry the heat, so more scattering can raise them.", "Branches are counted from the lowest at each wavevector.", "The phonons' mesh has 1,210 wavevectors, and a listed mode's share of the heat is that of all its equivalent wavevectors together. The modes nearest Γ also stand for the longer waves that the mesh misses, so their shares, and those of the lowest frequencies, depend on the mesh. The four-phonon rates are sampled at random, so the lifetime and share of a mode that is scattered mostly that way can be far off.", "Tunnelling between branches is in the conductivity, and is left out of the shares of the heat and of the medians.", "An element's sites are numbered in the order in which the structure lists them.", "Wavevectors q are in the reciprocal axes of the conventional cell.", "The values leave out spin–orbit coupling.", "The remaining notes are on the crystal's structure and ground state.", "The gap in r²SCAN+rVV10 is typically 20 to 30% too narrow, by our tests.", "With spin–orbit coupling a gap in r²SCAN+rVV10 is usually too narrow, so it needn't be nearer the real one than the gap without."], "structure": {"cell": {"a": 5.586, "c": 11.244}, "sites": [["Zn", "2a", 0, 0, 0], ["Zn", "2c", 0, 0.5, 0.25], ["Sn", "2b", 0, 0, 0.5], ["Se", "8g", 0.2277, 0.2586, 0.8634]], "relaxed_in": "r²SCAN+rVV10", "starting_structure": "a calculated one from the Alexandria database"}, "values": {"conductivity_W_per_m_K": 2.9, "conductivity_by_axis_W_per_m_K": {"a": 3.0, "b": 3.0, "c": 2.8}, "isotopically_pure_conductivity_W_per_m_K": 3.0, "conductivity_in_100_nm_grains_W_per_m_K": 2.0, "conductivity_by_axis_within_one_100_nm_grain_W_per_m_K": {"a": 2.1, "b": 2.1, "c": 1.8}, "frequency_below_which_heat_is_carried_in_100_nm_grains_cm-1": {"50%": 44, "90%": 79}, "percent_of_heat_by_the_lowest_three_branches_in_100_nm_grains": 80, "lattice_thermal_diffusivity_mm2_per_s": 1.8, "isochoric_heat_capacity_MJ_per_m3_K": 1.63, "heat_carriers": {"median_free_path_nm": 34, "median_speed_km_per_s": 2.0, "median_lifetime_ps": 16, "percent_of_heat_capacity_that_carries_half_the_heat": 1.4}, "frequency_below_which_heat_is_carried_cm-1": {"50%": 39, "90%": 72}, "percent_of_heat_by_frequency_cm-1": {"0 to 20": 17, "20 to 30": 18, "30 to 40": 19, "40 to 50": 17, "50 to 60": 13, "60 to 70": 5, "70 to 80": 4, "80 to 90": 3, "over 90": 4}, "percent_of_heat_by_branch": {"1": 31, "2": 28, "3": 27, "4": 3, "5": 2, "6": 3, "7 to 21": 5}, "modes_that_carry_the_most_heat": [{"branch": 3, "at": "q = (1/11, 0, 0)", "equivalent_wavevectors": 4, "frequency_cm-1": 19, "speed_km_per_s": 3.4, "lifetime_ps": 68, "percent_of_heat": 3.8}, {"branch": 3, "at": "q = (1/11, 0, 1/5)", "equivalent_wavevectors": 8, "frequency_cm-1": 30, "speed_km_per_s": 3.5, "lifetime_ps": 28, "percent_of_heat": 3.2}, {"branch": 3, "at": "q = (0, 0, 1/5)", "equivalent_wavevectors": 2, "frequency_cm-1": 20, "speed_km_per_s": 3.4, "lifetime_ps": 80, "percent_of_heat": 2.5}, {"branch": 1, "at": "q = (1/11, 0, 0)", "equivalent_wavevectors": 4, "frequency_cm-1": 13, "speed_km_per_s": 2.4, "lifetime_ps": 83, "percent_of_heat": 2.4}, {"branch": 1, "at": "q = (1/11, 0, 1/5)", "equivalent_wavevectors": 8, "frequency_cm-1": 13, "speed_km_per_s": 1.6, "lifetime_ps": 94, "percent_of_heat": 2.2}, {"branch": 2, "at": "q = (1/11, 0, 0)", "equivalent_wavevectors": 4, "frequency_cm-1": 14, "speed_km_per_s": 2.4, "lifetime_ps": 68, "percent_of_heat": 2.0}, {"branch": 3, "at": "q = (1/11, 1/11, 1/5)", "equivalent_wavevectors": 8, "frequency_cm-1": 39, "speed_km_per_s": 3.7, "lifetime_ps": 18, "percent_of_heat": 1.9}, {"branch": 3, "at": "q = (1/11, 1/11, 0)", "equivalent_wavevectors": 4, "frequency_cm-1": 30, "speed_km_per_s": 3.7, "lifetime_ps": 30, "percent_of_heat": 1.7}], "heat_capacity_weighted_anharmonic_linewidth_percent_of_frequency": 2.5, "that_linewidth_without_four_phonon_scattering_percent": 1.3, "cubic_forces_at_classical_thermal_displacements_percent_of_harmonic": 27, "four_phonon_percent_of_heat_carrying_phonons_scattering": 17, "tunnelling_percent_of_conductivity": 4}, "ground_state": {"method": "r²SCAN+rVV10", "program": "dft", "energy_above_hull_meV_per_atom": 27, "magnetic_order": "none"}, "notes_on_the_results": {"notes": ["The conductivity would be 22% higher without four-phonon scattering, and 1% lower in the relaxation-time approximation.", "Our own correction for the longest sound waves, which phono3py's mesh samples poorly, gives 11% of the conductivity.", "The grains' walls are taken to scatter every phonon. The conductivity in grains includes 0.11 W/(m K) of tunnelling, which was calculated again with the walls' scattering added to the modes' widths. The values by axis within one grain include tunnelling.", "Tunnelling isn't calculated again for the mean values without four-phonon scattering and with one isotope of each element, but is held at 0.11 W/(m K).", "By the fitted force constants, the lowest optical mode at Γ is 71 cm⁻¹, moving the atoms mostly perpendicular to c, with 54% of its kinetic energy on Se, 34% on Zn (20% on Zn2 and 14% on Zn1) and 13% on Sn; and the lowest mode of the waves that double the cell, at q = (1/2, 1/2, 0), is 42 cm⁻¹, with 51% of its kinetic energy on Se, 33% on Zn (22% on Zn2 and 10% on Zn1) and 16% on Sn. A mode can be low because its atoms are heavy, so these shares needn't show which atom is held most loosely.", "A separate calculation of its harmonic spectrum, by frozen waves, found no imaginary mode at its own wavevectors."]}, "run_times": {"this_property": ["Drawing of randomly displaced supercells: 2 s on 4 vCPUs (AMD EPYC).", "r²SCAN+rVV10 single point, 146 runs: from 6 s (21 atoms, 18 k-points) to 51 s (35 atoms, 24 k-points) on 16 vCPUs, summing to 27 min.", "r²SCAN+rVV10 single point, 64 runs: from 13 s (21 atoms, 12 k-points) to 23 s (28 atoms, 9 k-points) on 4 vCPUs (Intel Xeon), summing to 20 min.", "r²SCAN DFPT permittivity and Born charges with their ground state (7 atoms, 128 k-points, further k-points of its own for the field's response): 29 s on 16 vCPUs (AMD EPYC).", "phono3py and FourPhonon, phonon Boltzmann transport with three-phonon scattering and randomly sampled four-phonon processes, after a fit of force constants to given forces (7 atoms, 1,210 three-phonon q-points): 3.0 min on 16 vCPUs (Intel Xeon).", "Together these used 9.4 vCPU-hours."]}}